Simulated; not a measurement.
{"formula": "Cs6K3GaSb4", "space_group": "P6_3/mmc", "property": "lattice thermal conductivity", "of": {"temperature_K": 300}, "method": {"name": "the phonons' Boltzmann equation with three-phonon, four-phonon and isotope scattering, and wave-like tunnelling between branches, on forces from r²SCAN+rVV10", "program": "The DFT code, phono3py 4.13 and FourPhonon 1.3, with our own scripts for the force constants", "known_error": "In our test of r²SCAN near 300 K on 44 crystals that are bonded in three dimensions, it lay typically 13% above single crystals' measured values and 50% above polycrystals', and one in ten was off by a factor of 2."}, "notes": ["The conductivity is a mean over directions, for the perfect lattice as it is at 0 K, whether or not that survives to this temperature.", "The force constants were fitted to the forces in 46 randomly displaced supercells, with Born charges found by perturbation theory with r²SCAN.", "The strongest bonds set the cubic forces' share, which says little of a loosely held atom.", "The carriers' medians are weighted by the heat that each mode carries, and that of the free path needn't be the product of the other two. These medians follow whichever modes still carry the heat, so more scattering can raise them.", "Branches are counted from the lowest at each wavevector.", "The phonons' mesh has 245 wavevectors, and a listed mode's share of the heat is that of all its equivalent wavevectors together. The modes nearest Γ also stand for the longer waves that the mesh misses, so their shares, and those of the lowest frequencies, depend on the mesh.", "Tunnelling between branches is in the conductivity, and is left out of the shares of the heat and of the medians.", "An element's sites are numbered in the order in which the structure lists them.", "Wavevectors q are in the reciprocal axes of the conventional cell.", "The values leave out spin–orbit coupling.", "The remaining notes are on the crystal's structure and ground state.", "Without spin–orbit coupling, a narrow gap in r²SCAN+rVV10 of a compound of Sb, Te, Hg or Tl can be too wide as well as too narrow."], "structure": {"cell": {"a": 10.93, "c": 11.45}, "sites": [["Cs", "12k", 0.2098, 0.4196, 0.5406], ["K", "6h", 0.1191, 0.2382, 0.25], ["Ga", "2c", "1/3", "2/3", 0.25], ["Sb", "2a", 0, 0, 0], ["Sb", "6h", 0.4731, 0.9462, 0.25]], "relaxed_in": "r²SCAN+rVV10", "starting_structure": "a measured one from the Crystallography Open Database"}, "values": {"conductivity_W_per_m_K": 0.5, "conductivity_by_axis_W_per_m_K": {"a": 0.53, "b": 0.53, "c": 0.44}, "isotopically_pure_conductivity_W_per_m_K": 0.5, "conductivity_in_100_nm_grains_W_per_m_K": 0.42, "conductivity_by_axis_within_one_100_nm_grain_W_per_m_K": {"a": 0.45, "b": 0.45, "c": 0.36}, "frequency_below_which_heat_is_carried_in_100_nm_grains_cm-1": {"50%": 26, "90%": 72}, "percent_of_heat_by_the_lowest_three_branches_in_100_nm_grains": 57, "lattice_thermal_diffusivity_mm2_per_s": 0.51, "isochoric_heat_capacity_MJ_per_m3_K": 0.97, "heat_carriers": {"median_free_path_nm": 16, "median_speed_km_per_s": 1.4, "median_lifetime_ps": 9.6, "percent_of_heat_capacity_that_carries_half_the_heat": 0.85}, "frequency_below_which_heat_is_carried_cm-1": {"50%": 23, "90%": 62}, "percent_of_heat_by_frequency_cm-1": {"0 to 10": 7, "10 to 20": 34, "20 to 30": 25, "30 to 40": 12, "40 to 50": 6, "50 to 60": 5, "60 to 70": 2, "70 to 80": 2, "80 to 90": 1, "90 to 100": 1, "over 100": 5}, "percent_of_heat_by_branch": {"1": 14, "2": 23, "3": 26, "4": 3, "5": 5, "6": 2, "7 to 84": 27}, "modes_that_carry_the_most_heat": [{"branch": 3, "at": "q = (1/7, 0, 0)", "equivalent_wavevectors": 6, "frequency_cm-1": 13, "speed_km_per_s": 2.6, "lifetime_ps": 32, "percent_of_heat": 7.9}, {"branch": 3, "at": "q = (1/7, 0, 1/5)", "equivalent_wavevectors": 12, "frequency_cm-1": 19, "speed_km_per_s": 2.4, "lifetime_ps": 13, "percent_of_heat": 5.3}, {"branch": 2, "at": "q = (1/7, 0, 1/5)", "equivalent_wavevectors": 12, "frequency_cm-1": 12, "speed_km_per_s": 1.5, "lifetime_ps": 31, "percent_of_heat": 5.2}, {"branch": 2, "at": "q = (1/7, 0, 0)", "equivalent_wavevectors": 6, "frequency_cm-1": 8, "speed_km_per_s": 1.5, "lifetime_ps": 47, "percent_of_heat": 3.9}, {"branch": 5, "at": "q = (1/7, 0, 2/5)", "equivalent_wavevectors": 12, "frequency_cm-1": 31, "speed_km_per_s": 2.2, "lifetime_ps": 13, "percent_of_heat": 3.2}, {"branch": 3, "at": "q = (0, 0, 1/5)", "equivalent_wavevectors": 2, "frequency_cm-1": 15, "speed_km_per_s": 2.5, "lifetime_ps": 29, "percent_of_heat": 3.0}, {"branch": 1, "at": "q = (1/7, 0, 1/5)", "equivalent_wavevectors": 12, "frequency_cm-1": 11, "speed_km_per_s": 1.4, "lifetime_ps": 16, "percent_of_heat": 2.3}, {"branch": 3, "at": "q = (1/7, 1/7, 0)", "equivalent_wavevectors": 6, "frequency_cm-1": 23, "speed_km_per_s": 2.4, "lifetime_ps": 13, "percent_of_heat": 2.2}], "heat_capacity_weighted_anharmonic_linewidth_percent_of_frequency": 3.2, "cubic_forces_at_classical_thermal_displacements_percent_of_harmonic": 28, "four_phonon_percent_of_heat_carrying_phonons_scattering": 13, "tunnelling_percent_of_conductivity": 22}, "ground_state": {"method": "r²SCAN+rVV10", "program": "dft", "energy_above_hull_meV_per_atom": 0, "magnetic_order": "none"}, "notes_on_the_results": {"notes": ["The conductivity would be 15% higher without four-phonon scattering, and unchanged in the relaxation-time approximation.", "Our own correction for the longest sound waves, which phono3py's mesh samples poorly, gives 11% of the conductivity.", "The grains' walls are taken to scatter every phonon. The conductivity in grains includes 0.11 W/(m K) of tunnelling, which was calculated again with the walls' scattering added to the modes' widths. The values by axis within one grain include tunnelling.", "Tunnelling isn't calculated again for the mean values without four-phonon scattering and with one isotope of each element, but is held at 0.11 W/(m K).", "By the fitted force constants, the lowest optical mode at Γ is 30 cm⁻¹, moving the atoms mostly perpendicular to c, with 100% of its kinetic energy on Cs; and the lowest mode of the waves that double the cell, at A, is 20 cm⁻¹, moving the atoms mostly perpendicular to c, with 61% of its kinetic energy on Cs and 28% on Sb (21% on Sb2). Under 40 cm⁻¹ the fit can be off by tens of cm⁻¹, and can hide a weak instability. A mode can be low because its atoms are heavy, so these shares needn't show which atom is held most loosely.", "A separate calculation of its harmonic spectrum, by frozen waves, found no imaginary mode at its own wavevectors."]}, "run_times": {"this_property": ["Drawing of randomly displaced supercells: 2 s on 4 vCPUs (AMD EPYC).", "r²SCAN+rVV10 single point, 50 runs: from 18 s (84 atoms, 2 k-points) to 1.8 min (140 atoms, 4 k-points) on 16 vCPUs (AMD EPYC), summing to 34 min.", "r²SCAN DFPT permittivity and Born charges with their ground state (28 atoms, 3×3×3 k-mesh, further k-points of its own for the field's response): 1.8 min on 16 vCPUs (AMD EPYC).", "phono3py and FourPhonon, phonon Boltzmann transport with three-phonon scattering and randomly sampled four-phonon processes, after a fit of force constants to given forces (28 atoms, 245 three-phonon q-points): 3.0 min on 16 vCPUs (AMD EPYC).", "Together these used 10 vCPU-hours."]}}